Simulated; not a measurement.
{"formula": "GaAl7N8", "space_group": "Cm", "property": "point defect", "of": {"defect": "N vacancy", "site": ["N", "4b", 0.1471, 0.2547, 0.1709]}, "method": {"name": "r²SCAN supercell at one k-point, searched from several starting structures in PBEsol, corrected for its size, and set against HSE06's band edges, with the energies of the states that are stable or nearly so from a larger supercell of 128 atoms", "program": "VASP 6.6.1, with our DFT code for the band edges and the permittivity, and pydefect 0.10.1 for the correction", "known_error": "Seven anion vacancies' levels were 0.6 eV from measured ones on average; formation energies were 0.5 eV off for Schottky and Frenkel pairs, nearly all in halides, and a like calculation of neutral oxygen vacancies was 0.8 eV off; those tests had no larger supercell."}, "notes": ["The remaining notes are on the crystal's structure and ground state.", "The gap in r²SCAN is typically 20 to 30% too narrow, by our tests."], "caution": "Some of these results are doubtful; see the notes after them.", "values": {"host_band_gap_eV": 5.23, "stable_charges": [3, 2, 1, 0, -1, -2], "transition_levels": [{"charges": "+3/+2", "above_valence_band_eV": 0.76, "below_conduction_band_eV": 4.47}, {"charges": "+2/+1", "above_valence_band_eV": 0.85, "below_conduction_band_eV": 4.38}, {"charges": "+1/0", "above_valence_band_eV": 4.0, "below_conduction_band_eV": 1.22}, {"charges": "0/-1", "above_valence_band_eV": 4.59, "below_conduction_band_eV": 0.64}, {"charges": "-1/-2", "above_valence_band_eV": 5.15, "below_conduction_band_eV": 0.08}], "formation_energy_with_fermi_level_at_valence_band_top_eV": {"+3": -1.09, "+2": -0.34, "+1": 0.51, "0": 4.51, "-1": 9.1, "-2": 14.25, "-3": 19.97}, "formation_energy_with_fermi_level_in_mid_gap_eV": 3.12, "growth_for_these_energies": {"favours_the_defect": "most", "chemical_potentials_from_elements_at_0_K_eV": {"N": -1.31}, "in_equilibrium_with": ["elemental Ga", "solid AlN from the Materials Project"]}, "opposite_growth": {"chemical_potentials_from_elements_at_0_K_eV": {"N": -1.03}, "in_equilibrium_with": ["N₂ gas at 1000 K and 1 bar"], "adds_to_formation_energy_eV": 0.28}, "unpaired_electrons": {"+3": 0, "+2": 1, "+1": 0, "0": 1, "-1": 0, "-2": 1}, "capture_of_a_carrier": {"charge_before": 0, "captures": "hole", "zero_phonon_line_eV": 4.0, "relaxation_energy_eV": 0.83, "mean_phonon_energy_meV": 63, "huang_rhys_factor": 13.1, "classical_barrier_to_nonradiative_capture_eV": 3.05, "emission_peak_if_radiative_eV": 3.18, "emission_width_at_300_K_eV": 0.59}}, "structure": {"cell": {"a": 10.018, "b": 6.231, "c": 7.364, "beta": 132.88}, "sites": [["Ga", "2a", 0, 0, 0], ["Al", "2a", 0.0854, 0, 0.6667], ["Al", "2a", 0.5012, 0, 0.0005], ["Al", "2a", 0.5827, 0, 0.666], ["Al", "4b", 0.2511, 0.2502, 0.5007], ["Al", "4b", 0.3348, 0.2494, 0.1681], ["N", "2a", 0.3109, 0, 0.0007], ["N", "2a", 0.3929, 0, 0.6667], ["N", "2a", 0.8053, 0, 1], ["N", "2a", 0.8928, 0, 0.6602], ["N", "4b", 0.0613, 0.2506, 0.5007], ["N", "4b", 0.1471, 0.2547, 0.1709]], "relaxed_in": "r²SCAN", "starting_structure": "an ordered model of a disordered alloy, made by putting other elements into a structure from the Materials Project or the Crystallography Open Database and relaxing it with the learned potential PET-OMat"}, "ground_state": {"method": "r²SCAN", "program": "our DFT code", "energy_above_hull_meV_per_atom": 3, "magnetic_order": "none"}, "notes_on_the_results": {"notes": ["Charges from +3 to −3 were calculated, in a supercell of 64 atoms whose images lie 9.6 Å apart. There, at one mean-value k-point, away from Γ, VASP relaxed 57 defect structures with PBEsol, and then, with r²SCAN, the best at each charge that the defect held. A relaxation stops, often at its first step in the second functional, once it is predicted to gain under 4 meV more in the first or 8 meV in the second, and that gain is counted. One that runs out of steps may have up to 50 meV left. The size correction (after Kumagai and Oba) uses a static permittivity of 7.9 to 9.2 by axis. Each of three sites of N had its own search through the charges. The numbers here are for the site N6, on which the defect costs least in r²SCAN, to within 0.1 eV, in mid-gap. Of the six sites that N has, only three were calculated.", "Aligned by the mean electrostatic potential, HSE06's valence-band top lies 0.65 eV below r²SCAN's, and its conduction-band bottom 0.09 eV above r²SCAN's, whose gap is 4.49 eV with the supercell's settings. Unless it is said below, a deep level stays put while those edges move, so its depth changes by that edge's shift.", "With r²SCAN, VASP also relaxed the states that are stable or nearly so in a larger supercell, of 128 atoms whose images lie 11.8 Å apart, and corrected them likewise. That changed their energies by +0.10 eV at +3, +0.12 eV at +2, +0.08 eV at +1, +0.08 eV at 0, +0.12 eV at −1 and +0.06 eV at −2. The results include those changes, while the structures, the relaxation that follows a capture and any other state's energy are the first cell's. Counting from the valence-band top, the first cell alone gave (+3/+2) at 0.73 eV; (+2/+1) at 0.89 eV; (+1/0) at 4.00 eV; (0/−1) at 4.55 eV; (−1/−2) at 5.20 eV.", "At a charge of +3, its 3 nearest Al (at first 1.89 Å away) move by 0.4 to 0.6 Å outwards, and its nearest Ga (at first 1.94 Å away) moves about 0.35 Å outwards. At a charge of +2, with one unpaired electron, its 3 nearest Al (at first 1.89 Å away) move by 0.2 to 0.5 Å outwards, and its nearest Ga (at first 1.94 Å away) moves about 0.1 Å outwards. At a charge of +1, its 3 nearest Al (at first 1.89 Å away) move about 0.1 Å outwards, and its nearest Ga (at first 1.94 Å away) moves about 0.1 Å inwards. At a charge of 0, with one unpaired electron, its 3 nearest Al (at first 1.89 Å away) move by under 0.05 Å on average, and its nearest Ga (at first 1.94 Å away) moves about 0.1 Å inwards. At a charge of −1, its 3 nearest Al (at first 1.89 Å away) move about 0.1 Å inwards, and its nearest Ga (at first 1.94 Å away) moves about 0.1 Å inwards.", "These energies put the crystal 3 meV per atom above its competing phases of other formulas, which is within the functional's error, so it is taken as level with them, which narrows the chemical potentials' range or fixes them.", "At a charge of 0 the defect can capture a hole from the valence-band top, which frees 4.00 eV. The atoms then move, by 1.9 amu^½ Å in mass-weighted distance, and give 0.83 eV to phonons, so the emission peaks at 3.18 eV. Of that relaxation, 0.24 eV is the correction for the cell's size, mostly for the ions' polarisation beyond it. The motion and its forces are only those within the cell. By the forces that set off that motion, the phonons' mean energy is 63 meV, and so the Huang–Rhys factor is 13. That makes the band 0.54 eV wide at half its height in the cold, and 0.59 eV at 300 K. The two states' parabolas cross 3.1 eV up, which is the classical barrier to capture without light. Any error in HSE06's gap passes into these energies. Stiff modes rule the phonons' mean energy, so the Huang–Rhys factor is a lower bound. In our tests in GaN, this method's emission peaks were 0.15 to 0.9 eV too low.", "That near the conduction-band bottom, and at so high a charge, (−1/−2) may not lie in the gap at all, given the error of the correction for the cell's size.", "The levels on the other sites are only for information, and are from r²SCAN's energies in the first supercell, counted from HSE06's valence-band top. On N3 it costs 0.07 eV more in mid-gap, and has (+3/+2) at 0.61 eV; (+2/+1) at 0.81 eV; (+1/0) at 3.99 eV; (0/−1) at 4.56 eV; (−1/−2) at 5.04 eV. On N5 it costs 0.62 eV more in mid-gap, and has (+3/+2) at 0.76 eV; (+2/+1) at 0.99 eV; (+1/0) at 4.13 eV; (0/−1) at 4.80 eV.", "N₂ is taken as no richer than at 1000 K and 1 bar, and all else is at 0 K. With the Fermi level less than 0.36 eV above the valence-band top its energy is below zero, so it would form until it had pushed the Fermi level back.", "At a charge of −3, where it isn't stable, the last carriers may be the band's own, which only so small a cell holds near the defect. The size correction reaches 2.3 eV in the first supercell, so the energy at a charge of +3 and −3 is less sure. The level (−1/−2) lies inside r²SCAN's own conduction band, and would leave the gap if it moved with that edge to HSE06's. The charge +2 is stable by only 0.05 eV, which is within this method's error, so it may not be stable at all. Its structure at a charge of −2 isn't described here, and may differ by bonds that are broken or made. An element's sites are numbered in the order in which the structure lists them. HSE06 often makes so wide a gap too narrow, by a few tenths of an eV or, in the widest, by over 2 eV, so levels may lie further from one edge or both than is given, and one just inside the true gap may be missed. The edges' error also passes into the formation energies of charged states, and of those with a shallow or localised carrier."]}, "run_times": {"this_property": ["Our DFT code, r²SCAN single point (16 atoms, 63 k-points): 11 s on 4 vCPUs (Intel Xeon Platinum 8259CL).", "Our DFT code, HSE06 single point (16 atoms, 32 k-points): 27 s on 16 vCPUs (Intel Xeon).", "Our DFT code, r²SCAN single point with band energies (16 atoms, 108 k-points, bands at 4 k-points): 22 s on 4 vCPUs (Intel Xeon Platinum 8259CL).", "Our DFT code, r²SCAN DFPT Γ-point phonons, permittivity and Born charges with their ground state (16 atoms, 63 k-points, 63-point k-mesh for the density and further k-points of its own for the field's response): 81 s on 4 vCPUs (Intel Xeon 6975P-C).", "pydefect, finite-size charge corrections, 73 runs: 1 to 4 s each on 4 vCPUs, summing to 2.7 min.", "Its runs, timed or not, include those on the perfect crystal, and any on an element, but not those behind its hull of competing phases."]}}